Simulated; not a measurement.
{"formula": "Mn2O(BO3)", "space_group": "P2_1/c", "property": "effective masses", "method": {"name": "r²SCAN+U without spin–orbit coupling or phonons, as the bare bands' conductivity masses, averaged over each edge's carriers at 300 K", "program": "The DFT code and BoltzTraP2 26.3.1"}, "notes": ["A carrier's mass is the harmonic mean over directions.", "The distance to the next band is the least at one k-point, among the states within 0.1 eV of the edge.", "The moments are held in their order, which a real crystal may have lost at 300 K. Another order, even of nearly the same energy, can halve or double a heavy mass.", "Values are capped at 50 mₑ. A heavier mass is only rough, and the interpolation's noise can make it far too light.", "These masses can depend strongly on the U, and with the same U two codes differed by a quarter in one of our tests. Real carriers in such a crystal may hop as small polarons, which are left out.", "Coordinates of k are in the reciprocal axes of the conventional cell.", "The remaining notes are on the crystal's structure and ground state.", "In our tests on oxides, the gap in r²SCAN with a U missed measured ones by 0.5 eV on average, and was about as often too wide as too narrow.", "r²SCAN+U can choose the wrong magnetic order, or give one to a crystal that really has none.", "With a U, an order of the d orbitals can distort a crystal far more than it really does."], "caution": "Some of these results are doubtful; see the notes after them.", "values": {"electron_mass_mₑ": 13, "electron_masses_by_direction_mₑ": {"at 6° from the normal to the ab plane": 6.8, "at 6° from a": 16, "along b": 35}, "electron_density_of_states_mass_mₑ": 13, "effective_density_of_conduction_states_at_300_K_per_cm3": 1.1e+21, "conduction_bottom_at": "near k = (0, 0.5, 0.17)", "distance_to_the_next_conduction_band_of_its_spin_eV": 0.0, "hole_mass_mₑ": 7.6, "hole_masses_by_direction_mₑ": {"at 17° from a": 3.8, "at 17° from the normal to the ab plane": 7.8, "along b": "over 50"}, "hole_density_of_states_mass_mₑ": 10, "effective_density_of_valence_states_at_300_K_per_cm3": 7.9e+20, "valence_top_at": "near k = (0, 0.5, 0.17)", "distance_to_the_next_valence_band_of_its_spin_eV": 0.0}, "structure": {"cell": {"a": 3.263, "b": 9.521, "c": 9.801, "beta": 108.5}, "sites": [["Mn", "4e", 0.1042, 0.0975, 0.3258], ["Mn", "4e", 0.2798, 0.616, 0.5601], ["B", "4e", 0.4401, 0.1714, 0.6355], ["O", "4e", 0.1048, 0.5115, 0.3869], ["O", "4e", 0.3549, 0.0323, 0.6288], ["O", "4e", 0.3669, 0.2459, 0.5083], ["O", "4e", 0.4078, 0.739, 0.7324]], "relaxed_in": "r²SCAN+U (U = 1.7 eV on Mn)", "starting_structure": "a guess, made by putting other elements into another crystal's structure, and relaxing or resizing it with learned potentials"}, "ground_state": {"method": "r²SCAN+U", "program": "dft", "energy_above_hull_meV_per_atom": 0, "magnetic_order": "antiferromagnetic"}, "notes_on_the_results": {"notes": ["Holes, whose edge lies at a point near k = (0, 0.5, 0.17): 3.77 mₑ at 17° from a, 7.78 at 17° from the normal to the ab plane and 300 along b, with a harmonic mean of 7.55. Their density-of-states mass, with all bands and valleys, is 10.0 mₑ. At the edge's own wavevector, the next band of its spin lies 0.10 eV lower. Among the states within 0.1 eV of the edge, that vertical distance falls to zero.", "The gap of these bands, 1.33 eV, is well under HSE06's, 2.51, but HSE06 can overstate the gaps of such compounds, so either may be the nearer.", "The remaining notes are on the crystal's structure and ground state.", "The crystal's relaxation began in space group Pnma with 28 atoms in the primitive cell, and didn't keep that symmetry."], "on_the_method": {"known_error": "We have no test on magnets or on bands as narrow as its electrons' and holes', whose masses depend strongly on the functional and the U, and whose real carriers often hop as small polarons."}}, "run_times": {"this_property": ["r²SCAN+U single point with band energies, 6 runs (28 atoms, 144 k-points, spin-polarised): from 34 s (bands at 2 k-points) to 2.9 min (bands at 320 k-points) on 16 vCPUs, summing to 11 min.", "BoltzTraP2, band interpolation and Boltzmann transport (28 atoms, 12 bands, 587 irreducible k-points): 8 s on 4 vCPUs (Intel Xeon).", "Together these used 3.0 vCPU-hours."]}}